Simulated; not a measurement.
{"formula": "Li3LaBi2", "space_group": "P-3m1", "property": "Seebeck coefficient against doping and temperature", "of": {"carriers": "electrons"}, "method": {"name": "Boltzmann equation at a constant relaxation time, on r²SCAN's bands with spin–orbit coupling", "program": "The DFT code and BoltzTraP2 26.3.1", "known_error": "In our tests on six undoped semimetals at 300 K, it had the wrong sign in four, and missed the measured coefficients by 9 to 177 μV/K. In later tests with the DFT code on ScAs and WSi₂, whose bands overlap by over 1 eV, it had the right signs, and missed their small coefficients by up to 7 μV/K. In our tests on 18 doped crystals with gaps under 1 eV in r²SCAN, it missed 76 measured coefficients by 24 μV/K in the median, and nine in ten by under 100."}, "notes": ["BoltzTraP2 interpolated the bands from 317 k-points that symmetry leaves distinct, and misses further points near the edges by about 1 meV.", "Each mass is that of one parabolic band with as many electrons and the same conductivity or Seebeck coefficient. Those are of the electrons alone, and count the undoped crystal's own among them.", "The values without an axis are for grains of all orientations side by side.", "While one sign of carrier conducts, the coefficient depends on how the relaxation time changes with energy, and not on its length. The second set of values has scattering in proportion to the density of states, which in doped crystals missed measurements by more, nearly always falling short, and sometimes had the wrong sign. Among undoped semimetals it had the measured sign in CoSi, NbP, NbAs, TaAs and ScAs, but on r²SCAN's bands not in Fe₂VAl.", "Doping only moves the Fermi level in the static crystal's bands, which is crude at 10²¹ per cm³. Phonon drag and polarons are left out, and whether the crystal can be so doped or so heated isn't calculated.", "The remaining notes are on the crystal's structure and ground state.", "Without spin–orbit coupling, the gap in r²SCAN of a compound of Pb, Bi or Po can be far wider than the real one, as it is in PbTe and Bi₂Te₃.", "With spin–orbit coupling a gap in r²SCAN is usually too narrow, so it needn't be nearer the real one than the gap without."], "caution": "Some of these results are doubtful; see the notes after them.", "structure": {"cell": {"a": 4.733, "c": 7.604}, "sites": [["Li", "1a", 0, 0, 0], ["Li", "2d", "1/3", "2/3", 0.1416], ["La", "1b", 0, 0, 0.5], ["Bi", "2d", "1/3", "2/3", 0.7563]], "relaxed_in": "r²SCAN", "starting_structure": "a measured one from the Crystallography Open Database"}, "values": {"net_doping_per_cm3": [1e+18, 1e+19, 1e+20, 1e+21], "seebeck_coefficient_microvolt_per_K": {"300 K": [-37, -85, -108, -47], "600 K": [-18, -36, -134, -86], "900 K": [-7, -17, -95, -116]}, "seebeck_coefficient_with_scattering_by_density_of_states_microvolt_per_K": {"300 K": [24, -2, -50, -2], "600 K": [44, 37, -23, -22], "900 K": [54, 51, 22, -36]}, "seebeck_coefficient_by_axis_microvolt_per_K": {"a": {"300 K": [-79, -122, -113, -53], "600 K": [-55, -74, -156, -95], "900 K": [-46, -56, -131, -125]}, "c": {"300 K": [30, -15, -91, -12], "600 K": [53, 40, -66, -33], "900 K": [77, 72, 13, -52]}}, "conductivity_over_relaxation_time_1e18_per_ohm_m_s": {"300 K": [2.1, 2.3, 7.8, 48], "600 K": [5.5, 5.6, 8.3, 47], "900 K": [10, 10, 11, 45]}, "conductivity_over_relaxation_time_by_axis_1e18_per_ohm_m_s": {"a": {"300 K": [1.9, 2.2, 8.7, 62], "600 K": [5.5, 5.6, 9.4, 61], "900 K": [11, 11, 13, 59]}, "c": {"300 K": [2.4, 2.4, 5.9, 21], "600 K": [5.7, 5.5, 6.3, 19], "900 K": [9.5, 9.3, 8.6, 17]}}, "undoped_seebeck_coefficient_microvolt_per_K": {"300 K": -31, "600 K": -16, "900 K": -6}, "undoped_seebeck_coefficient_with_scattering_by_density_of_states_microvolt_per_K": {"300 K": 27, "600 K": 45, "900 K": 54}, "undoped_seebeck_coefficient_by_axis_microvolt_per_K": {"a": {"300 K": -73, "600 K": -53, "900 K": -44}, "c": {"300 K": 35, "600 K": 55, "900 K": 78}}, "undoped_conductivity_over_relaxation_time_1e18_per_ohm_m_s": {"300 K": 2.1, "600 K": 5.5, "900 K": 10}, "undoped_conductivity_over_relaxation_time_by_axis_1e18_per_ohm_m_s": {"a": {"300 K": 1.9, "600 K": 5.4, "900 K": 10}, "c": {"300 K": 2.4, "600 K": 5.7, "900 K": 9.5}}, "undoped_carriers_of_each_sign_per_cm3": {"300 K": 1.2e+19, "600 K": 3.7e+19, "900 K": 7.8e+19}, "fermi_level_above_the_conduction_band_bottom_eV": {"300 K": [-0.01, 0.0, 0.08, 0.28], "600 K": [-0.02, -0.01, 0.05, 0.27], "900 K": [-0.04, -0.03, 0.02, 0.24]}, "conductivity_mass_in_electron_masses": {"300 K": [0.32, 0.33, 0.37, 0.58], "600 K": [0.4, 0.4, 0.43, 0.6], "900 K": [0.48, 0.48, 0.5, 0.63]}, "seebeck_mass_in_electron_masses": {"300 K": [0.84, 0.84, 0.89, 1.6], "600 K": [0.97, 0.98, 1.0, 1.5], "900 K": [1.2, 1.2, 1.2, 1.5]}, "highest_power_factor_over_relaxation_time_1e10_W_per_m_K2_s": {"300 K": 11, "600 K": 35, "900 K": 61}, "doping_at_that_power_factor_per_cm3": {"300 K": 1e+21, "600 K": 1e+21, "900 K": 1e+21}, "seebeck_coefficient_at_that_power_factor_microvolt_per_K": {"300 K": -47, "600 K": -86, "900 K": -116}, "with_a_coefficient_of_at_least_100_microvolt_per_K": {"highest_power_factor_over_relaxation_time_1e10_W_per_m_K2_s": {"300 K": 9.0, "600 K": 33}, "doping_at_that_power_factor_per_cm3": {"300 K": 1e+20, "600 K": 6e+20}, "seebeck_coefficient_at_that_power_factor_microvolt_per_K": {"300 K": -103, "600 K": -101}}, "overlap_of_these_bands_eV": 0.01}, "ground_state": {"method": "r²SCAN", "program": "dft", "energy_above_hull_meV_per_atom": 0, "magnetic_order": "none"}, "notes_on_the_results": {"notes": ["The undoped crystal's own electrons and holes change the coefficient by 10 μV/K or more up to 10¹⁹ per cm³ at 300 K, up to 10²⁰ at 600 K and up to 10²⁰ at 900 K, and the second set's often at heavier doping and lower temperature too. Those values hang on the overlap, and on giving electrons and holes the same relaxation time. r²SCAN can close a real gap. HSE06 gives these bands no gap.", "The bands have an overlap of 0.01 eV, against a gap of 0.42 eV without spin–orbit coupling. A narrow gap or an overlap can change much with the method, and these results with it. r²SCAN puts empty f bands too low and filled ones too high, so these results would be unreliable if the narrow f bands of La lay near a band edge, which this calculation doesn't tell.", "Within 0.3 eV of their bottom, the conduction bands have minima at L (3 valleys). Valleys with a barrier of under 15 meV between them count as one.", "The undoped values hang on the overlap, and the coefficient above all on the assumption that electrons and holes have the same relaxation time. At 300, 600 and 900 K the two sets disagree even in its sign, so the bands alone don't settle it.", "The highest power factor is sought among the dopings of 10¹⁷ to 10²¹ per cm³ that give the coefficient the carriers' own sign, and leave the Fermi level within 0.5 eV of the overlap. At 300, 600 and 900 K it is still rising at one of those limits. At 300 and 600 K its coefficient is under 100 μV/K in size, so the carriers' own conduction of heat would leave a poor thermoelectric."]}, "run_times": {"this_property": ["r²SCAN+SOC single point with band energies, 3 runs (6 atoms, 144 k-points): from 6 s (bands at 38 k-points) to 16 s (bands at 126 k-points) on 16 vCPUs, summing to 31 s.", "r²SCAN+SOC single point with band energies (6 atoms, 144 k-points, bands at 12 k-points): 8 s on 4 vCPUs (AMD EPYC).", "BoltzTraP2, band interpolation and Boltzmann transport (6 atoms, 5 bands, 317 irreducible k-points): 12 s on 4 vCPUs (AMD EPYC).", "BoltzTraP2, band interpolation and search for valleys (6 atoms, 5 bands, 317 irreducible k-points): 11 s on 4 vCPUs (AMD EPYC).", "Together these used 10 vCPU-minutes."]}}